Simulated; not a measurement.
{"material": "RhPb₂ on AlAs(001)", "family": "metallic compounds on III–V and II–VI semiconductors", "design": {"semiconductor": "AlAs", "face": "(001)", "contact": "RhPb2"}, "name": "RhPb₂ on AlAs(001)", "semiconductor": "AlAs", "semiconductor_face": "(001)", "contact": "RhPb2", "contact_structure": "relaxed from COD 1524519", "contact_space_group": "I4/mcm", "spin": "none, so any magnetic order is left out", "terminating_element": null, "segregated_element": null, "method": "Periodic cells of alternating semiconductor and contact, each with two interfaces and its own orientation of the contact, which takes the strain. The learned potential PET-MAD chose each cell's endings and arrangement. Our DFT code then relaxed all but the semiconductor's middle in r²SCAN (PAW, 480 eV). A barrier joins r²SCAN's Fermi level to the bulk's HSE06 band edges through the electrostatic potential in that middle, with spin–orbit coupling in the valence edge. It and the interface energy are means of the cell's two interfaces. The interface energy is against the bulk semiconductor and the strained contact, whose strain energy is the learned potential's, at the chemical potentials given, which are in the middle of any range that is left free, and against the pure element for any added atoms. That with no reservoir has each cell at the potentials that favour it least, of those that the two crystals allow. A relaxation has settled once its forces are under 0.12 eV/Å and the next step promises under 0.03 eV, or once they are under 0.35 eV/Å and two steps have gained under 0.03 eV.", "check_against_measurements": {"summary": "This method failed its comparison with measurements on such contacts. Against 47 published barriers of cleanly laid contacts on III–V crystals, nearly all pure metals and two on an antimony-covered face, it was 0.30 eV off (root mean square), and 0.19 eV too low on average. The difference between two contacts on one crystal was 0.22 eV off, which is worse than the 0.17 eV of predicting none, though the difference between two semiconductors under one metal did beat that. These compounds, the ordered alloys and interface energies are unchecked. So these values are this method's, and aren't known to be a real contact's.", "properties": {}}, "notes": ["arsenic's chemical potential is against its layers as r²SCAN relaxed them, which lie much further apart than in grey arsenic", "every interface is clean and at 0 K; the search lets the outer 3 to 4 Å of each crystal mix, which for a reactive metal can take up most or all of the contact, as that may be only 11 Å thick", "the search is short and can miss the lowest arrangement, and the barriers have no image lowering or band bending", "the k-mesh is shifted to leave out the zone's centre, so states at a band's very edge aren't sampled; a negative barrier means that the Fermi level lies in the band, and its size is rough", "VASP supplied the band edges' small steps from the k-mesh to the true extrema, and the spin–orbit shift"], "caution": "Some of these results are doubtful; see the notes after them.", "electron_barrier_eV": 0.85, "hole_barrier_eV": 1.14, "hse06_band_gap_eV": 1.99, "interface_energy_J_per_m2": 0.61, "interface_energy_with_no_reservoir_J_per_m2": 1.06, "values_are": "means over the cells", "cells_without_a_result": 0, "barrier_standard_error_eV": 0.08, "barrier_standard_error_is": "from the 0.14 eV by which such a contact's cells usually scatter", "chemical_potentials_against_the_elements_eV": {"Al": -0.63, "As": -0.63, "Rh": -0.17, "Pb": -0.08}, "cells": [{"contact_face": "(110)", "contact_strains_percent": [-0.5, -3.5], "area_angstrom2": 80.6, "formula": "Al41As35Pb37Rh25", "electron_barrier_eV": 0.94, "hole_barrier_eV": 1.05, "interface_energy_J_per_m2": 0.61, "rough_electron_barriers_at_the_semiconductors_upper_and_lower_faces_from_the_field_in_its_middle_eV": [0.87, 1.02], "k_mesh": [6, 2, 1], "largest_force_eV_per_angstrom": 0.055, "relaxation_settled": true, "thickest_mixed_layer_angstrom": 0.4, "contact_atoms": 62, "contact_atoms_over_3.6_angstrom_from_the_semiconductors": 39, "structure_from_the_learned_potential": {"lattice_angstrom": [[4.014, 4.014, 0.0], [-12.041, 8.028, 0.0], [-3.302, -0.173, 37.629]], "species": ["Pb", "Pb", "Pb", "Pb", "Pb", "Pb", "Pb", "Pb", "Rh", "Rh", "Rh", "Rh", "Rh", "Al", "Rh", "Al", "Al", "Al", "Al", "Al", "As", "As", "As", "As", "As", "Al", "Al", "Al", "Al", "Al", "As", "As", "As", "As", "As", "Al", "Al", "Al", "Al", "Al", "As", "As", "As", "As", "As", "Al", "Al", "Al", "Al", "Al", "As", "As", "As", "As", "As", "Al", "Al", "Al", "Al", "Al", "As", "As", "As", "As", "As", "Al", "Al", "Al", "Al", "Al", "As", "As", "As", "As", "As", "Al", "Al", "Al", "Al", "Al", "As", "As", "As", "As", "As", "Al", "Al", "Al", "Rh", "Al", "Al", "Pb", "Pb", "Rh", "Rh", "Rh", "Rh", "Rh", "Rh", "Pb", "Pb", "Pb", "Pb", "Pb", "Pb", "Pb", "Pb", "Pb", "Pb", "Pb", "Pb", "Rh", "Rh", "Rh", "Rh", "Rh", "Rh", "Pb", "Pb", "Pb", "Pb", "Pb", "Pb", "Pb", "Pb", "Pb", "Pb", "Pb", "Pb", "Rh", "Rh", "Rh", "Rh", "Rh", "Rh", "Pb", "Pb", "Pb"], "cartesian_positions_angstrom": [[-3.107, 2.822, -13.847], [-9.848, 9.545, -13.729], [-5.331, 5.049, -13.758], [0.005, 3.691, -13.647], [-6.545, 10.412, -13.549], [-4.35, 8.218, -13.439], [-0.82, 0.711, -11.874], [-7.675, 7.415, -11.578], [-3.84, 6.126, -11.719], [-8.345, 10.12, -11.509], [0.557, 5.433, -11.477], [-6.114, 4.203, -11.242], [-10.287, 8.158, -11.168], [-3.725, 3.805, -11.128], [-1.194, 3.359, -11.06], [-1.726, 5.858, -10.472], [1.382, 2.547, -10.396], [-5.403, 6.135, -9.937], [-6.649, 10.13, -9.817], [-2.313, 1.909, -9.441], [-2.009, 7.999, -8.678], [-10.088, 8.204, -8.618], [-1.9, 4.143, -8.5], [-5.996, 8.095, -8.568], [1.979, 3.844, -8.329], [-4.038, 4.038, -7.198], [-8.058, 8.006, -7.181], [-3.969, 8.076, -7.148], [-11.994, 7.982, -7.082], [-0.003, 3.997, -6.947], [-0.013, 1.95, -5.636], [-8.026, 6.039, -5.702], [-8.011, 9.983, -5.684], [-0.002, 6.081, -5.673], [-4.012, 6.036, -5.731], [-6.021, 10.034, -4.257], [-2.007, 6.021, -4.257], [-6.021, 6.021, -4.257], [-10.034, 10.034, -4.257], [-2.007, 2.007, -4.257], [-10.034, 8.028, -2.838], [-2.007, 8.028, -2.838], [-6.021, 8.028, -2.838], [2.007, 4.014, -2.838], [-2.007, 4.014, -2.838], [-4.014, 8.028, -1.419], [0.0, 4.014, -1.419], [-4.014, 4.014, -1.419], [-8.028, 8.028, -1.419], [4.014, 4.014, -1.419], [-8.028, 6.021, 0.0], [0.0, 6.021, 0.0], [-4.014, 6.021, 0.0], [-8.028, 10.034, 0.0], [0.0, 2.007, 0.0], [-2.007, 6.021, 1.419], [2.007, 2.007, 1.419], [-2.007, 2.007, 1.419], [-6.021, 6.021, 1.419], [-6.021, 10.034, 1.419], [-2.007, 8.028, 2.838], [2.007, 4.014, 2.838], [-2.007, 4.014, 2.838], [-6.021, 8.028, 2.838], [-10.034, 8.028, 2.838], [0.0, 4.014, 4.257], [-8.028, 8.028, 4.257], [4.014, 4.014, 4.257], [-4.014, 4.014, 4.257], [-4.014, 8.028, 4.257], [-0.005, 6.04, 5.655], [-8.017, 10.016, 5.683], [0.04, 2.006, 5.684], [-4.03, 6.027, 5.696], [-8.046, 6.013, 5.73], [-2.002, 1.968, 7.025], [-1.998, 6.114, 7.062], [-9.99, 10.027, 7.126], [-6.022, 6.018, 7.148], [-6.066, 9.914, 7.16], [-1.933, 4.024, 8.41], [-10.11, 7.958, 8.522], [1.931, 4.058, 8.54], [-2.093, 8.064, 8.639], [-5.95, 7.944, 8.738], [-8.066, 7.135, 9.826], [-0.062, 0.702, 9.91], [-3.988, 4.458, 9.927], [-0.025, 3.714, 10.032], [-1.391, 5.834, 10.182], [-4.025, 7.907, 10.591], [-8.997, 9.597, 10.887], [-2.134, 2.466, 11.213], [-6.528, 8.27, 11.462], [-3.184, 5.846, 11.773], [-8.365, 6.013, 11.905], [2.503, 3.932, 11.992], [-4.592, 3.145, 12.054], [0.587, 1.778, 12.074], [-5.785, 5.686, 12.25], [-6.77, 11.142, 12.562], [-0.128, 4.465, 12.81], [-7.734, 7.965, 14.099], [-2.358, 6.766, 14.363], [2.184, 2.177, 14.377], [-1.026, 1.36, 14.42], [-3.204, 3.644, 14.429], [-4.638, 8.804, 14.36], [-6.784, 11.112, 15.832], [-5.551, 5.774, 15.766], [-0.113, 4.45, 15.971], [0.546, 1.767, 16.81], [-6.197, 8.436, 16.671], [-0.79, 7.11, 16.786], [2.596, 3.733, 16.758], [-8.181, 6.43, 16.853], [-2.826, 5.143, 16.772], [-2.128, 2.433, 17.619], [-8.818, 9.104, 17.587], [-3.516, 7.783, 17.547], [0.131, 0.158, 19.191], [-6.578, 6.867, 19.174], [-1.226, 5.526, 19.163], [0.987, 3.337, 19.183], [-5.741, 10.015, 19.178], [-4.424, 4.683, 19.145], [-8.821, 9.112, 20.818], [-3.486, 7.783, 20.726], [-2.13, 2.402, 20.752], [2.561, 3.751, 21.601], [-8.156, 6.455, 21.569], [-2.818, 5.073, 21.438], [0.547, 1.762, 21.548], [-6.181, 8.481, 21.566], [-0.773, 7.083, 21.563], [-0.141, 4.415, 22.497], [-6.801, 11.148, 22.62], [-5.529, 5.796, 22.615]]}, "structure_relaxed_in_r2scan": {"lattice_angstrom": [[4.014, 4.014, 0.0], [-12.041, 8.028, 0.0], [-3.369, -0.298, 37.699]], "species": ["Pb", "Pb", "Pb", "Pb", "Pb", "Pb", "Pb", "Pb", "Rh", "Rh", "Rh", "Rh", "Rh", "Al", "Rh", "Al", "Al", "Al", "Al", "Al", "As", "As", "As", "As", "As", "Al", "Al", "Al", "Al", "Al", "As", "As", "As", "As", "As", "Al", "Al", "Al", "Al", "Al", "As", "As", "As", "As", "As", "Al", "Al", "Al", "Al", "Al", "As", "As", "As", "As", "As", "Al", "Al", "Al", "Al", "Al", "As", "As", "As", "As", "As", "Al", "Al", "Al", "Al", "Al", "As", "As", "As", "As", "As", "Al", "Al", "Al", "Al", "Al", "As", "As", "As", "As", "As", "Al", "Al", "Al", "Rh", "Al", "Al", "Pb", "Pb", "Rh", "Rh", "Rh", "Rh", "Rh", "Rh", "Pb", "Pb", "Pb", "Pb", "Pb", "Pb", "Pb", "Pb", "Pb", "Pb", "Pb", "Pb", "Rh", "Rh", "Rh", "Rh", "Rh", "Rh", "Pb", "Pb", "Pb", "Pb", "Pb", "Pb", "Pb", "Pb", "Pb", "Pb", "Pb", "Pb", "Rh", "Rh", "Rh", "Rh", "Rh", "Rh", "Pb", "Pb", "Pb"], "cartesian_positions_angstrom": [[-3.11, 2.797, -13.917], [-9.785, 9.627, -13.73], [-5.291, 5.039, -13.732], [-0.002, 3.705, -13.581], [-6.473, 10.492, -13.54], [-4.287, 8.275, -13.371], [-0.818, 0.751, -11.921], [-7.686, 7.475, -11.529], [-3.923, 6.184, -11.662], [-8.266, 10.163, -11.536], [0.535, 5.501, -11.521], [-6.099, 4.177, -11.231], [-10.291, 8.22, -11.13], [-3.69, 3.856, -11.125], [-1.167, 3.359, -11.016], [-1.743, 5.859, -10.474], [1.429, 2.604, -10.431], [-5.468, 6.109, -9.876], [-6.594, 10.145, -9.807], [-2.343, 1.893, -9.458], [-2.021, 8.007, -8.65], [-10.091, 8.191, -8.574], [-1.899, 4.146, -8.509], [-6.005, 8.103, -8.546], [1.984, 3.838, -8.326], [-4.03, 4.034, -7.207], [-8.06, 8.009, -7.165], [-3.983, 8.06, -7.131], [-12.0, 7.982, -7.07], [0.001, 3.996, -6.96], [-0.014, 1.956, -5.633], [-8.026, 6.032, -5.692], [-8.016, 9.985, -5.669], [-0.001, 6.078, -5.675], [-4.013, 6.024, -5.719], [-6.021, 10.034, -4.257], [-2.007, 6.021, -4.257], [-6.021, 6.021, -4.257], [-10.034, 10.034, -4.257], [-2.007, 2.007, -4.257], [-10.034, 8.028, -2.838], [-2.007, 8.028, -2.838], [-6.021, 8.028, -2.838], [2.007, 4.014, -2.838], [-2.007, 4.014, -2.838], [-4.014, 8.028, -1.419], [0.0, 4.014, -1.419], [-4.014, 4.014, -1.419], [-8.028, 8.028, -1.419], [4.014, 4.014, -1.419], [-8.028, 6.021, 0.0], [0.0, 6.021, 0.0], [-4.014, 6.021, 0.0], [-8.028, 10.034, 0.0], [0.0, 2.007, 0.0], [-2.007, 6.021, 1.419], [2.007, 2.007, 1.419], [-2.007, 2.007, 1.419], [-6.021, 6.021, 1.419], [-6.021, 10.034, 1.419], [-2.007, 8.028, 2.838], [2.007, 4.014, 2.838], [-2.007, 4.014, 2.838], [-6.021, 8.028, 2.838], [-10.034, 8.028, 2.838], [0.0, 4.014, 4.257], [-8.028, 8.028, 4.257], [4.014, 4.014, 4.257], [-4.014, 4.014, 4.257], [-4.014, 8.028, 4.257], [-0.006, 6.04, 5.652], [-8.03, 10.02, 5.675], [0.028, 2.008, 5.676], [-4.028, 6.031, 5.678], [-8.043, 6.015, 5.706], [-2.006, 1.979, 7.036], [-2.002, 6.104, 7.059], [-10.012, 10.041, 7.116], [-6.018, 6.028, 7.122], [-6.062, 9.926, 7.128], [-1.997, 4.044, 8.421], [-10.114, 7.962, 8.492], [1.941, 4.061, 8.522], [-2.085, 8.076, 8.6], [-5.974, 7.963, 8.686], [-8.081, 7.149, 9.796], [-0.059, 0.552, 9.928], [-3.993, 4.494, 9.943], [-0.038, 3.768, 10.034], [-1.336, 5.866, 10.2], [-3.997, 7.972, 10.459], [-8.985, 9.666, 10.852], [-2.101, 2.465, 11.199], [-6.53, 8.331, 11.355], [-3.183, 5.994, 11.711], [-8.315, 6.004, 11.87], [2.423, 3.967, 12.047], [-4.525, 3.199, 12.046], [0.624, 1.699, 11.987], [-5.737, 5.724, 12.294], [-6.717, 11.124, 12.558], [-0.15, 4.448, 12.822], [-7.657, 8.034, 13.951], [-2.316, 6.715, 14.325], [2.193, 2.163, 14.342], [-0.975, 1.342, 14.428], [-3.18, 3.532, 14.458], [-4.537, 8.874, 14.351], [-6.716, 11.098, 15.844], [-5.565, 5.699, 15.735], [-0.098, 4.436, 16.009], [0.491, 1.797, 16.879], [-6.231, 8.336, 16.422], [-0.736, 7.049, 16.898], [2.676, 3.629, 16.667], [-8.205, 6.364, 16.976], [-2.876, 5.192, 16.627], [-2.109, 2.413, 17.682], [-8.758, 9.082, 17.604], [-3.542, 7.752, 17.52], [0.132, 0.136, 19.206], [-6.56, 6.869, 19.168], [-1.222, 5.509, 19.171], [1.038, 3.339, 19.194], [-5.699, 10.049, 19.266], [-4.428, 4.68, 19.1], [-8.809, 9.061, 20.912], [-3.447, 7.808, 20.698], [-2.171, 2.386, 20.834], [2.623, 3.64, 21.761], [-8.149, 6.486, 21.878], [-2.866, 5.094, 21.315], [0.478, 1.782, 21.438], [-6.088, 8.414, 21.448], [-0.79, 7.062, 21.688], [-0.133, 4.358, 22.544], [-6.794, 11.099, 22.711], [-5.502, 5.757, 22.455]]}}, {"contact_face": "(110)", "contact_strains_percent": [2.7, -6.6], "area_angstrom2": 80.6, "formula": "Al46As40Pb28Rh19", "electron_barrier_eV": 0.84, "hole_barrier_eV": 1.15, "interface_energy_J_per_m2": 0.61, "rough_electron_barriers_at_the_semiconductors_upper_and_lower_faces_from_the_field_in_its_middle_eV": [0.91, 0.77], "depth_of_the_deepest_atom_whose_bonding_differs_from_the_bulks_angstrom": 4.4, "k_mesh": [6, 2, 1], "largest_force_eV_per_angstrom": 0.067, "relaxation_settled": true, "thickest_mixed_layer_angstrom": 1.9, "contact_atoms": 47, "contact_atoms_over_3.6_angstrom_from_the_semiconductors": 22, "structure_from_the_learned_potential": {"lattice_angstrom": [[4.014, 4.014, 0.0], [-12.041, 8.028, 0.0], [-0.389, -2.128, 36.842]], "species": ["Pb", "Pb", "Pb", "Pb", "Pb", "Pb", "Pb", "Pb", "Rh", "Rh", "Pb", "Rh", "Rh", "Pb", "Pb", "Al", "Al", "Al", "Rh", "Al", "Al", "Rh", "Rh", "As", "As", "As", "Rh", "As", "As", "Al", "Al", "Al", "Al", "Al", "As", "As", "As", "As", "As", "Al", "Al", "Al", "Al", "Al", "As", "As", "As", "As", "As", "Al", "Al", "Al", "Al", "Al", "As", "As", "As", "As", "As", "Al", "Al", "Al", "Al", "Al", "As", "As", "As", "As", "As", "Al", "Al", "Al", "Al", "Al", "As", "As", "As", "As", "As", "Al", "Al", "Al", "Al", "Al", "As", "As", "As", "As", "As", "Al", "Al", "Al", "Al", "Al", "As", "As", "As", "As", "As", "Al", "Al", "Al", "Al", "Al", "Pb", "Pb", "Rh", "Al", "Rh", "Rh", "Pb", "Rh", "Rh", "Pb", "Pb", "Pb", "Pb", "Pb", "Pb", "Pb", "Pb", "Pb", "Pb", "Pb", "Rh", "Rh", "Rh", "Rh", "Rh", "Rh", "Pb", "Pb", "Pb"], "cartesian_positions_angstrom": [[-3.4, 5.307, -14.886], [-0.4, 6.198, -14.975], [0.902, 0.829, -14.627], [1.864, 4.011, -14.665], [-5.767, 7.346, -14.44], [-8.876, 6.502, -14.459], [-2.047, 3.258, -12.431], [-7.763, 9.288, -12.516], [0.089, 5.116, -12.473], [1.591, 2.403, -12.427], [-5.4, 4.214, -12.255], [-2.905, 5.81, -12.096], [-9.935, 7.482, -11.894], [3.539, 4.421, -11.497], [-7.858, 5.758, -10.958], [0.438, 3.587, -10.604], [-1.046, 5.873, -10.33], [-9.817, 9.645, -10.223], [-2.369, 1.74, -10.078], [-3.859, 6.497, -9.998], [-6.655, 10.205, -9.887], [-3.899, 4.069, -9.768], [-8.018, 8.145, -9.622], [-5.614, 8.017, -9.033], [-1.655, 3.83, -8.786], [-2.157, 8.004, -8.829], [0.222, 1.982, -8.727], [2.025, 3.904, -8.482], [-10.213, 8.011, -8.306], [-4.047, 4.02, -7.317], [-7.971, 8.032, -7.194], [-3.966, 8.062, -7.122], [0.041, 4.043, -7.023], [3.864, 3.99, -6.901], [-0.018, 2.033, -5.607], [-8.009, 6.055, -5.714], [-8.017, 9.956, -5.658], [0.0, 6.109, -5.722], [-4.016, 5.994, -5.762], [-6.021, 10.034, -4.257], [-2.007, 6.021, -4.257], [-6.021, 6.021, -4.257], [-10.034, 10.034, -4.257], [-2.007, 2.007, -4.257], [-10.034, 8.028, -2.838], [-2.007, 8.028, -2.838], [-6.021, 8.028, -2.838], [2.007, 4.014, -2.838], [-2.007, 4.014, -2.838], [-4.014, 8.028, -1.419], [0.0, 4.014, -1.419], [-4.014, 4.014, -1.419], [-8.028, 8.028, -1.419], [4.014, 4.014, -1.419], [-8.028, 6.021, 0.0], [0.0, 6.021, 0.0], [-4.014, 6.021, 0.0], [-8.028, 10.034, 0.0], [0.0, 2.007, 0.0], [-2.007, 6.021, 1.419], [2.007, 2.007, 1.419], [-2.007, 2.007, 1.419], [-6.021, 6.021, 1.419], [-6.021, 10.034, 1.419], [-2.007, 8.028, 2.838], [2.007, 4.014, 2.838], [-2.007, 4.014, 2.838], [-6.021, 8.028, 2.838], [-10.034, 8.028, 2.838], [0.0, 4.014, 4.257], [-8.028, 8.028, 4.257], [4.014, 4.014, 4.257], [-4.014, 4.014, 4.257], [-4.014, 8.028, 4.257], [-0.028, 6.028, 5.669], [-8.006, 10.028, 5.683], [0.013, 2.003, 5.667], [-4.031, 6.025, 5.694], [-8.018, 6.016, 5.7], [-2.016, 2.03, 7.032], [-10.017, 9.993, 7.079], [-2.025, 6.06, 7.105], [-6.008, 10.024, 7.123], [-6.022, 6.009, 7.145], [1.991, 4.024, 8.409], [-2.026, 4.021, 8.47], [-10.016, 8.015, 8.565], [-6.011, 8.022, 8.579], [-6.027, 4.008, 8.614], [0.003, 4.053, 9.814], [3.941, 4.037, 9.851], [-3.957, 4.017, 9.97], [-8.003, 8.006, 10.015], [-4.039, 7.999, 10.048], [-0.019, 2.053, 11.262], [0.219, 5.966, 11.356], [-8.114, 10.111, 11.353], [-3.959, 5.973, 11.481], [-8.012, 5.99, 11.529], [-1.782, 6.309, 12.753], [-6.132, 10.547, 12.789], [-10.132, 9.793, 12.849], [-5.911, 5.5, 13.007], [-0.064, 3.977, 12.969], [-0.856, 0.829, 13.923], [-7.452, 8.078, 13.928], [-10.214, 8.072, 14.604], [-3.537, 5.983, 14.75], [-1.752, 7.778, 14.717], [-1.238, 4.97, 14.83], [-3.132, 2.989, 14.666], [0.979, 2.936, 14.883], [-5.785, 6.504, 15.355], [-4.206, 8.93, 15.488], [-8.582, 10.276, 15.805], [0.872, 4.554, 17.188], [-0.02, 1.443, 17.225], [-1.614, 6.665, 17.379], [-9.85, 7.112, 17.502], [-6.856, 7.921, 17.625], [-4.587, 5.699, 17.693], [-2.239, 3.576, 18.633], [-8.956, 10.279, 18.966], [-3.796, 8.878, 19.02], [-5.261, 4.131, 19.823], [0.463, 2.938, 19.616], [-6.387, 9.565, 19.91], [-0.17, 5.629, 19.595], [-10.98, 8.302, 19.764], [-5.758, 6.848, 20.059], [-3.063, 6.227, 20.866], [2.416, 4.965, 20.652], [-8.404, 7.536, 20.871]]}, "structure_relaxed_in_r2scan": {"lattice_angstrom": [[4.014, 4.014, 0.0], [-12.041, 8.028, 0.0], [-0.468, -2.1, 36.743]], "species": ["Pb", "Pb", "Pb", "Pb", "Pb", "Pb", "Pb", "Pb", "Rh", "Rh", "Pb", "Rh", "Rh", "Pb", "Pb", "Al", "Al", "Al", "Rh", "Al", "Al", "Rh", "Rh", "As", "As", "As", "Rh", "As", "As", "Al", "Al", "Al", "Al", "Al", "As", "As", "As", "As", "As", "Al", "Al", "Al", "Al", "Al", "As", "As", "As", "As", "As", "Al", "Al", "Al", "Al", "Al", "As", "As", "As", "As", "As", "Al", "Al", "Al", "Al", "Al", "As", "As", "As", "As", "As", "Al", "Al", "Al", "Al", "Al", "As", "As", "As", "As", "As", "Al", "Al", "Al", "Al", "Al", "As", "As", "As", "As", "As", "Al", "Al", "Al", "Al", "Al", "As", "As", "As", "As", "As", "Al", "Al", "Al", "Al", "Al", "Pb", "Pb", "Rh", "Al", "Rh", "Rh", "Pb", "Rh", "Rh", "Pb", "Pb", "Pb", "Pb", "Pb", "Pb", "Pb", "Pb", "Pb", "Pb", "Pb", "Rh", "Rh", "Rh", "Rh", "Rh", "Rh", "Pb", "Pb", "Pb"], "cartesian_positions_angstrom": [[-3.277, 5.376, -14.937], [-0.328, 6.279, -15.058], [0.992, 0.845, -14.596], [1.883, 4.05, -14.628], [-5.729, 7.26, -14.283], [-8.86, 6.512, -14.357], [-2.103, 3.252, -12.443], [-7.737, 9.349, -12.492], [0.021, 5.112, -12.474], [1.633, 2.435, -12.4], [-5.418, 4.123, -12.309], [-3.039, 5.839, -12.162], [-9.865, 7.523, -11.81], [3.575, 4.468, -11.518], [-7.766, 5.778, -10.878], [0.438, 3.608, -10.635], [-1.152, 5.83, -10.37], [-9.76, 9.717, -10.177], [-2.36, 1.756, -10.065], [-3.938, 6.474, -10.03], [-6.631, 10.2, -9.877], [-3.983, 4.035, -9.758], [-8.003, 8.149, -9.557], [-5.612, 8.02, -8.997], [-1.681, 3.868, -8.804], [-2.217, 8.01, -8.832], [0.198, 2.047, -8.757], [2.032, 3.896, -8.503], [-10.221, 8.034, -8.313], [-4.044, 4.019, -7.316], [-8.012, 8.005, -7.15], [-3.976, 8.046, -7.105], [0.025, 4.054, -7.047], [3.871, 3.986, -6.907], [-0.017, 2.044, -5.621], [-8.013, 6.029, -5.689], [-8.016, 9.957, -5.646], [0.001, 6.105, -5.723], [-4.017, 5.986, -5.748], [-6.021, 10.034, -4.257], [-2.007, 6.021, -4.257], [-6.021, 6.021, -4.257], [-10.034, 10.034, -4.257], [-2.007, 2.007, -4.257], [-10.034, 8.028, -2.838], [-2.007, 8.028, -2.838], [-6.021, 8.028, -2.838], [2.007, 4.014, -2.838], [-2.007, 4.014, -2.838], [-4.014, 8.028, -1.419], [0.0, 4.014, -1.419], [-4.014, 4.014, -1.419], [-8.028, 8.028, -1.419], [4.014, 4.014, -1.419], [-8.028, 6.021, 0.0], [0.0, 6.021, 0.0], [-4.014, 6.021, 0.0], [-8.028, 10.034, 0.0], [0.0, 2.007, 0.0], [-2.007, 6.021, 1.419], [2.007, 2.007, 1.419], [-2.007, 2.007, 1.419], [-6.021, 6.021, 1.419], [-6.021, 10.034, 1.419], [-2.007, 8.028, 2.838], [2.007, 4.014, 2.838], [-2.007, 4.014, 2.838], [-6.021, 8.028, 2.838], [-10.034, 8.028, 2.838], [0.0, 4.014, 4.257], [-8.028, 8.028, 4.257], [4.014, 4.014, 4.257], [-4.014, 4.014, 4.257], [-4.014, 8.028, 4.257], [-0.034, 6.03, 5.662], [-8.001, 10.027, 5.676], [0.014, 2.006, 5.659], [-4.033, 6.026, 5.69], [-8.017, 6.016, 5.698], [-2.02, 2.035, 7.026], [-10.015, 9.999, 7.073], [-2.029, 6.062, 7.111], [-6.007, 10.021, 7.129], [-6.021, 6.011, 7.154], [1.992, 4.032, 8.388], [-2.037, 4.021, 8.464], [-10.014, 8.02, 8.546], [-6.011, 8.024, 8.58], [-6.028, 4.01, 8.613], [0.002, 4.052, 9.794], [3.943, 4.041, 9.83], [-3.963, 4.019, 9.984], [-8.012, 8.014, 10.018], [-4.037, 8.001, 10.06], [-0.022, 2.054, 11.243], [0.233, 5.948, 11.343], [-8.112, 10.134, 11.323], [-3.969, 5.977, 11.498], [-8.018, 6.002, 11.526], [-1.765, 6.327, 12.743], [-6.148, 10.522, 12.79], [-10.121, 9.798, 12.809], [-5.936, 5.527, 13.037], [-0.111, 3.964, 12.938], [-0.862, 0.767, 13.929], [-7.408, 8.112, 13.988], [-10.245, 8.106, 14.561], [-3.519, 5.998, 14.751], [-1.71, 7.781, 14.703], [-1.216, 4.962, 14.824], [-3.087, 2.971, 14.801], [0.94, 2.937, 14.839], [-5.753, 6.527, 15.397], [-4.087, 8.889, 15.655], [-8.666, 10.196, 15.878], [0.916, 4.533, 17.132], [0.022, 1.365, 17.16], [-1.583, 6.666, 17.379], [-9.867, 7.086, 17.404], [-6.903, 7.845, 17.682], [-4.572, 5.708, 17.75], [-2.176, 3.601, 18.514], [-8.957, 10.297, 19.02], [-3.883, 8.854, 18.963], [-5.413, 4.084, 19.774], [0.439, 2.958, 19.457], [-6.41, 9.562, 19.862], [0.052, 5.72, 19.504], [-10.949, 8.319, 19.673], [-5.767, 6.8, 20.156], [-3.117, 6.32, 20.945], [2.494, 5.019, 20.641], [-8.413, 7.494, 20.872]]}}, {"contact_face": "(001)", "contact_strains_percent": [-5.6, -5.6], "area_angstrom2": 80.6, "formula": "Al40As35Pb32Rh22", "electron_barrier_eV": 0.78, "hole_barrier_eV": 1.21, "interface_energy_J_per_m2": 0.61, "depth_of_the_deepest_atom_whose_bonding_differs_from_the_bulks_angstrom": 4.2, "k_mesh": [4, 4, 1], "largest_force_eV_per_angstrom": 0.096, "relaxation_settled": true, "thickest_mixed_layer_angstrom": 1.4, "contact_atoms": 54, "contact_atoms_over_3.6_angstrom_from_the_semiconductors": 30, "structure_from_the_learned_potential": {"lattice_angstrom": [[4.014, 8.028, 0.0], [-8.028, 4.014, 0.0], [-0.014, -4.578, 35.111]], "species": ["Rh", "Rh", "Rh", "Rh", "Pb", "Pb", "Pb", "Pb", "Pb", "Pb", "Rh", "Rh", "Pb", "Pb", "Rh", "Rh", "Al", "Al", "Al", "Al", "Al", "Al", "Rh", "As", "As", "As", "As", "As", "Al", "Al", "Al", "Al", "Al", "As", "As", "As", "As", "As", "Al", "Al", "Al", "Al", "Al", "As", "As", "As", "As", "As", "Al", "Al", "Al", "Al", "Al", "As", "As", "As", "As", "As", "Al", "Al", "Al", "Al", "Al", "As", "As", "As", "As", "As", "Al", "Al", "Al", "Al", "Al", "As", "As", "As", "As", "As", "Al", "Al", "Al", "Al", "Al", "As", "As", "As", "As", "As", "Rh", "Al", "Al", "Al", "Al", "Rh", "Rh", "Rh", "Rh", "Pb", "Pb", "Pb", "Pb", "Pb", "Pb", "Pb", "Pb", "Rh", "Rh", "Rh", "Rh", "Pb", "Pb", "Pb", "Pb", "Pb", "Pb", "Pb", "Pb", "Rh", "Rh", "Rh", "Rh", "Pb", "Pb", "Pb", "Pb", "Pb", "Pb", "Pb", "Pb"], "cartesian_positions_angstrom": [[2.052, 6.234, -14.755], [0.151, 2.16, -14.726], [-4.189, 3.17, -13.835], [-0.927, 6.307, -14.136], [-1.965, 8.898, -13.639], [-3.675, 5.967, -13.6], [-1.582, 3.735, -13.066], [1.8, 4.005, -13.195], [-6.567, 4.04, -12.918], [2.351, 8.224, -12.877], [-4.243, 9.843, -11.95], [0.177, 2.13, -11.852], [-3.968, 2.028, -11.268], [0.052, 6.258, -11.584], [-4.61, 5.253, -11.113], [-2.048, 7.897, -11.082], [-4.461, 7.64, -10.95], [2.412, 6.137, -9.996], [-1.359, 2.084, -9.977], [-2.759, 9.916, -9.929], [-2.622, 5.816, -9.89], [-6.511, 6.118, -9.832], [-7.849, 4.038, -9.541], [-5.367, 3.867, -9.178], [1.75, 8.127, -8.72], [-2.059, 7.947, -8.505], [-1.846, 3.988, -8.496], [2.041, 4.134, -8.501], [-3.916, 3.956, -7.157], [3.864, 8.031, -7.198], [-0.046, 8.032, -7.086], [-4.028, 8.006, -7.051], [0.062, 4.067, -7.034], [-0.01, 10.033, -5.69], [-4.023, 5.964, -5.702], [-4.013, 10.067, -5.702], [0.012, 1.989, -5.71], [0.01, 6.057, -5.651], [2.007, 6.021, -4.257], [-2.007, 2.007, -4.257], [-2.007, 6.021, -4.257], [-2.007, 10.034, -4.257], [-6.021, 6.021, -4.257], [2.007, 8.028, -2.838], [-2.007, 4.014, -2.838], [-2.007, 8.028, -2.838], [-6.021, 4.014, -2.838], [2.007, 4.014, -2.838], [-4.014, 8.028, -1.419], [4.014, 8.028, -1.419], [0.0, 4.014, -1.419], [0.0, 8.028, -1.419], [-4.014, 4.014, -1.419], [-4.014, 10.034, 0.0], [0.0, 2.007, 0.0], [0.0, 6.021, 0.0], [-4.014, 2.007, 0.0], [-4.014, 6.021, 0.0], [-2.007, 6.021, 1.419], [-2.007, 10.034, 1.419], [-6.021, 6.021, 1.419], [2.007, 6.021, 1.419], [-2.007, 2.007, 1.419], [-2.007, 8.028, 2.838], [-6.021, 4.014, 2.838], [2.007, 4.014, 2.838], [2.007, 8.028, 2.838], [-2.007, 4.014, 2.838], [0.0, 4.014, 4.257], [0.0, 8.028, 4.257], [-4.014, 4.014, 4.257], [-4.014, 8.028, 4.257], [0.0, 0.0, 4.257], [-0.058, 6.042, 5.664], [-4.058, 1.995, 5.715], [-3.954, 6.026, 5.698], [-4.061, 10.047, 5.696], [0.044, 1.977, 5.695], [-1.987, 1.869, 7.07], [-2.081, 10.003, 7.148], [1.902, 6.136, 7.081], [-5.938, 6.108, 7.109], [-1.985, 6.002, 7.184], [-1.806, 3.862, 8.494], [1.933, 4.166, 8.469], [1.916, 8.027, 8.662], [-5.37, 4.578, 9.011], [-1.86, 7.578, 9.095], [-2.087, 10.101, 9.477], [-4.085, 8.627, 9.764], [-3.847, 11.796, 9.674], [-3.653, 2.592, 9.675], [0.167, 3.005, 9.778], [-3.724, 6.209, 10.368], [0.106, 8.282, 10.39], [-6.536, 5.389, 10.954], [-1.924, 3.807, 10.983], [1.706, 6.309, 11.722], [-1.527, 6.284, 12.037], [-1.743, 9.592, 12.358], [-4.526, 7.679, 12.562], [-4.315, 4.34, 12.467], [-2.378, 1.497, 12.369], [0.368, 3.515, 12.615], [-7.802, 4.023, 12.865], [-0.047, 7.796, 13.797], [-2.022, 3.785, 13.986], [-6.039, 5.832, 14.143], [-3.914, 9.754, 14.298], [-0.353, 5.499, 15.43], [-6.356, 3.423, 15.859], [-3.692, 2.098, 15.439], [-5.709, 8.131, 15.81], [-2.299, 8.094, 15.645], [-0.352, 2.104, 15.705], [2.273, 7.393, 15.54], [-3.707, 5.444, 15.626], [-4.109, 9.808, 17.372], [-1.98, 3.853, 17.089], [0.027, 7.801, 17.084], [-6.031, 5.763, 17.283], [-4.392, 7.415, 18.896], [-2.395, 1.513, 18.533], [-7.696, 4.051, 18.966], [-1.549, 6.145, 18.74], [1.592, 6.153, 19.02], [-4.208, 4.168, 18.872], [-1.645, 9.368, 18.791], [0.253, 3.366, 18.974]]}, "structure_relaxed_in_r2scan": {"lattice_angstrom": [[4.014, 8.028, 0.0], [-8.028, 4.014, 0.0], [-0.074, -4.459, 35.086]], "species": ["Rh", "Rh", "Rh", "Rh", "Pb", "Pb", "Pb", "Pb", "Pb", "Pb", "Rh", "Rh", "Pb", "Pb", "Rh", "Rh", "Al", "Al", "Al", "Al", "Al", "Al", "Rh", "As", "As", "As", "As", "As", "Al", "Al", "Al", "Al", "Al", "As", "As", "As", "As", "As", "Al", "Al", "Al", "Al", "Al", "As", "As", "As", "As", "As", "Al", "Al", "Al", "Al", "Al", "As", "As", "As", "As", "As", "Al", "Al", "Al", "Al", "Al", "As", "As", "As", "As", "As", "Al", "Al", "Al", "Al", "Al", "As", "As", "As", "As", "As", "Al", "Al", "Al", "Al", "Al", "As", "As", "As", "As", "As", "Rh", "Al", "Al", "Al", "Al", "Rh", "Rh", "Rh", "Rh", "Pb", "Pb", "Pb", "Pb", "Pb", "Pb", "Pb", "Pb", "Rh", "Rh", "Rh", "Rh", "Pb", "Pb", "Pb", "Pb", "Pb", "Pb", "Pb", "Pb", "Rh", "Rh", "Rh", "Rh", "Pb", "Pb", "Pb", "Pb", "Pb", "Pb", "Pb", "Pb"], "cartesian_positions_angstrom": [[2.11, 6.137, -14.796], [0.143, 2.11, -14.764], [-4.239, 3.251, -13.948], [-0.925, 6.296, -14.09], [-2.011, 8.911, -13.656], [-3.614, 5.997, -13.468], [-1.581, 3.682, -13.102], [1.775, 3.99, -13.177], [-6.598, 4.063, -12.884], [2.334, 8.173, -12.914], [-4.24, 9.857, -11.924], [0.186, 2.153, -11.818], [-3.955, 2.072, -11.349], [0.063, 6.187, -11.563], [-4.626, 5.228, -11.054], [-1.977, 7.915, -11.091], [-4.405, 7.632, -10.988], [2.406, 6.139, -9.959], [-1.399, 2.102, -9.985], [-2.739, 9.926, -9.937], [-2.624, 5.832, -9.867], [-6.52, 6.154, -9.804], [-7.864, 4.05, -9.573], [-5.403, 3.878, -9.128], [1.76, 8.15, -8.687], [-2.054, 7.946, -8.504], [-1.86, 3.992, -8.473], [2.022, 4.154, -8.47], [-3.928, 3.954, -7.144], [3.861, 8.042, -7.21], [-0.04, 8.039, -7.084], [-4.031, 8.013, -7.058], [0.052, 4.073, -7.014], [-0.012, 10.033, -5.674], [-4.021, 5.973, -5.693], [-4.008, 10.072, -5.7], [0.012, 1.988, -5.699], [0.004, 6.067, -5.637], [2.007, 6.021, -4.257], [-2.007, 2.007, -4.257], [-2.007, 6.021, -4.257], [-2.007, 10.034, -4.257], [-6.021, 6.021, -4.257], [2.007, 8.028, -2.838], [-2.007, 4.014, -2.838], [-2.007, 8.028, -2.838], [-6.021, 4.014, -2.838], [2.007, 4.014, -2.838], [-4.014, 8.028, -1.419], [4.014, 8.028, -1.419], [0.0, 4.014, -1.419], [0.0, 8.028, -1.419], [-4.014, 4.014, -1.419], [-4.014, 10.034, 0.0], [0.0, 2.007, 0.0], [0.0, 6.021, 0.0], [-4.014, 2.007, 0.0], [-4.014, 6.021, 0.0], [-2.007, 6.021, 1.419], [-2.007, 10.034, 1.419], [-6.021, 6.021, 1.419], [2.007, 6.021, 1.419], [-2.007, 2.007, 1.419], [-2.007, 8.028, 2.838], [-6.021, 4.014, 2.838], [2.007, 4.014, 2.838], [2.007, 8.028, 2.838], [-2.007, 4.014, 2.838], [0.0, 4.014, 4.257], [0.0, 8.028, 4.257], [-4.014, 4.014, 4.257], [-4.014, 8.028, 4.257], [0.0, 0.0, 4.257], [-0.051, 6.039, 5.648], [-4.051, 1.995, 5.71], [-3.949, 6.027, 5.691], [-4.059, 10.044, 5.688], [0.046, 1.979, 5.682], [-1.978, 1.886, 7.074], [-2.082, 9.984, 7.146], [1.905, 6.134, 7.082], [-5.931, 6.094, 7.101], [-1.972, 6.01, 7.182], [-1.83, 3.875, 8.485], [1.916, 4.146, 8.427], [1.948, 8.037, 8.656], [-5.364, 4.618, 9.038], [-1.874, 7.562, 9.101], [-2.094, 10.089, 9.468], [-4.105, 8.587, 9.76], [-3.831, 11.803, 9.696], [-3.679, 2.638, 9.692], [0.162, 3.039, 9.785], [-3.72, 6.208, 10.428], [0.124, 8.303, 10.35], [-6.534, 5.426, 11.001], [-1.92, 3.813, 10.982], [1.693, 6.316, 11.669], [-1.525, 6.255, 12.08], [-1.776, 9.568, 12.319], [-4.536, 7.678, 12.604], [-4.336, 4.31, 12.482], [-2.383, 1.515, 12.358], [0.346, 3.519, 12.64], [-7.817, 3.982, 12.866], [-0.056, 7.846, 13.733], [-2.035, 3.84, 13.985], [-6.061, 5.818, 14.128], [-3.882, 9.727, 14.349], [-0.329, 5.534, 15.409], [-6.342, 3.413, 15.857], [-3.668, 2.073, 15.437], [-5.706, 8.137, 15.816], [-2.261, 8.108, 15.708], [-0.338, 2.116, 15.686], [2.286, 7.402, 15.55], [-3.716, 5.46, 15.586], [-4.076, 9.819, 17.356], [-1.975, 3.847, 16.986], [0.052, 7.763, 17.168], [-6.036, 5.76, 17.244], [-4.398, 7.431, 18.872], [-2.379, 1.55, 18.544], [-7.706, 4.082, 18.934], [-1.607, 6.068, 18.665], [1.607, 6.181, 18.992], [-4.252, 4.142, 18.798], [-1.607, 9.275, 18.937], [0.25, 3.397, 18.976]]}}], "notes_on_the_results": {"notes": ["in 1 of its 3 cells the two crystals have mixed, so the interface isn't abrupt: the barrier there is that of the mixed layer found, and not of the contact's own crystal and face, and the interface energy includes the heat of that reaction, as far as this thin cell and short search let it go", "the search could add or remove atoms at the chemical potentials given, as if from a reservoir, and the interface energy includes what that gained; had the two crystals been their only source, with pure elements left over, the same cells would give 1.06 J/m², or less if those elements reacted in turn"]}, "run_times": ["structure search with the learned potential PET-MAD, 3 runs (129 to 138 atoms): 491 to 679 s each on 16 vCPUs (AMD EPYC).", "r²SCAN relaxation in our DFT code, 3 runs (129 to 138 atoms): 135 to 416 s each on 16 vCPUs (AMD EPYC, Intel Xeon).", "r²SCAN single point in our DFT code (138 atoms): 895 s on 16 vCPUs (AMD EPYC).", "r²SCAN single point in our DFT code, 2 runs (129 to 133 atoms): 138 to 184 s each on 16 vCPUs (AMD EPYC)."]}